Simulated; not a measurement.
{"formula": "Nb3V3Rh2", "space_group": "Pmm2", "property": "electric field gradients and quadrupole couplings", "method": {"name": "r²SCAN", "program": "dft", "known_error": "In our tests on 74 crystals, 83 quadrupole couplings of various elements lay typically 10% from the measured ones, and within 25% four times in five, though small ones can be far off."}, "notes": ["The gradients are for atoms at rest. Vzz is the tensor's principal value of largest size. A coupling is the size of eQVzz/h, for the isotope's tabulated quadrupole moment Q (Stone, IAEA, INDC(NDS)-0833, 2021). A site's number counts its element's sites in the structure's order."], "caution": "Some of these results are doubtful; see the notes after them.", "values": {"sites": {"Nb1": {"Vzz_1e21_V_per_m2": 11.0, "asymmetry": 0.19, "Vzz_axis": "along c (towards a neighbouring V)", "isotope": "93Nb", "quadrupole_coupling_size_MHz": 84.8, "highest_NQR_line_MHz": 14.1}, "Nb2": {"Vzz_1e21_V_per_m2": 12.9, "asymmetry": 0.04, "Vzz_axis": "along b (towards a neighbouring Nb)", "isotope": "93Nb", "quadrupole_coupling_size_MHz": 99.5, "highest_NQR_line_MHz": 16.6}, "V1": {"Vzz_1e21_V_per_m2": -1.26, "asymmetry": 0.57, "isotope": "51V", "quadrupole_coupling_size_MHz": 1.58, "highest_NQR_line_MHz": 0.327}, "V2": {"Vzz_1e21_V_per_m2": 0.73, "asymmetry": 0.75, "isotope": "51V", "quadrupole_coupling_size_MHz": 0.912, "highest_NQR_line_MHz": 0.184}, "Rh1": {"Vzz_1e21_V_per_m2": -0.52, "asymmetry": 0.37}, "Rh2": {"Vzz_1e21_V_per_m2": 1.26, "asymmetry": 0.86}}}, "structure": {"cell": {"a": 4.939, "b": 5.013, "c": 4.945}, "sites": [["Nb", "1a", 0, 0, 0], ["Nb", "2h", 0.5, 0.2516, 0.2631], ["V", "1a", 0, 0, 0.5061], ["V", "2f", 0.248, 0.5, 0.7556], ["Rh", "1b", 0, 0.5, 0.2616], ["Rh", "1c", 0.5, 0, 0.7562]], "relaxed_in": "r²SCAN", "starting_structure": "a calculated one from the Open Quantum Materials Database"}, "ground_state": {"method": "r²SCAN", "program": "dft", "energy_above_hull_meV_per_atom": 69, "magnetic_order": "none"}, "notes_on_the_results": {"notes": ["By Löwdin's projections, Nb1's d orbitals hold 4.41 electrons, and dxy + dx²−y² − (dxz + dyz)/2 − dz² is −0.36, with z along the axis of Vzz; Nb2's d orbitals hold 4.42 electrons, and dxy + dx²−y² − (dxz + dyz)/2 − dz² is −0.37, with z along the axis of Vzz. These counts move charge from anions to cations, so they compare only between sites with like neighbours, and to about 0.03 electron. A positive imbalance makes Vzz more positive, but uneven p orbitals, which aren't counted, often outweigh it.", "At V1, V2, Rh1 and Rh2, a coarser mesh of k-points may change the gradient by up to a quarter, or by 0.04 × 10²¹ V/m² where it is small.", "Where the asymmetry is near 1, Vzz's sign and axis say little."]}, "run_times": {"this_property": ["r²SCAN single point with electric field gradients, 2 runs (8 atoms): 31 s (1,458 k-points) and 38 s (3,168 k-points) on 16 vCPUs (Intel Xeon).", "r²SCAN single point (8 atoms, 686 k-points): 57 s on 4 vCPUs (Intel Xeon).", "Together these used 22 vCPU-minutes."]}}